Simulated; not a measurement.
{"formula": "Fe2MnGa", "space_group": "I4/mmm", "property": "surface energy and work function", "of": {"face": "(0 0 1)", "terminations": ["MnGa, with 2 Fe at 1.95 Å beneath it as cut", "2 Fe, with MnGa at 1.95 Å beneath it as cut"]}, "method": {"name": "r²SCAN on a slab", "program": "dft", "known_error": "In our r²SCAN tests on four faces of Fe and Ni, work functions were 0.25 to 1.0 eV too low, and Fe's mean surface energy matched measurement; other magnets' are untested."}, "notes": ["The slab was started in the crystal's magnetic order, and no other was tried at the face.", "The surface stress is rough: in our test on one face of a metal, it went from 0.8 to 1.9 N/m with the mesh and the thickness.", "The moments are sizes, for each element's outermost atoms, however deep those lie. Each is within a sphere whose radius is about 0.4 of its atom's shortest bond, so a change in that bond at the face changes the value by that alone.", "The cut breaks 30.4 Fe–Ga (2.64 Å) and 30.4 Fe–Mn (2.65 Å) bonds per nm², for the two new faces together.", "The slab's two sides differ, so its energy and stress are their means, and any pair of numbers is in the order of the terminations.", "The slab is bare and stoichiometric. A learned potential (PET-OMat) chose its cut and starting positions, from which r²SCAN relaxed it, with its middle held. A reconstruction may have been missed, and no other thickness was tried.", "The remaining notes are on the crystal's structure and ground state.", "r²SCAN puts the magnetic metals Cr, Fe and Co too low in energy beside many of their compounds, so one that has been made can seem unstable, most of all where that element is among its competing phases.", "r²SCAN can give a metal moments that are too large, or that the real one lacks, and can choose the wrong order."], "caution": "The crystal's structure or ground state is in some doubt; see the notes after the results.", "structure": {"cell": {"a": 3.628, "c": 7.751}, "sites": [["Fe", "4d", 0, 0.5, 0.25], ["Mn", "2a", 0, 0, 0], ["Ga", "2b", 0, 0, 0.5]], "relaxed_in": "r²SCAN", "starting_structure": "a calculated one from the Materials Project", "slab": {"atoms": 16, "thickness_A": 15.5, "surface_cell": {"a": 3.63, "b": 3.63, "gamma": 90.0}}}, "values": {"mean_surface_energy_J_per_m2": 1.98, "work_function_eV": [4.4, 4.69], "mean_tensile_surface_stress_averaged_over_directions_N_per_m": 1.5, "outer_atoms_move_out_from_slab_middle_A": [{"Ga": -0.07, "Mn": 0.13}, {"Fe": -0.01}], "moment_within_spheres_of_topmost_atoms_μB": [{"Mn": 3.84, "Fe": 2.72}, {"Mn": 3.46, "Fe": 3.02}], "their_moment_within_spheres_in_the_crystal_μB": [{"Mn": 3.5, "Fe": 2.62}, {"Mn": 3.5, "Fe": 2.62}]}, "ground_state": {"method": "r²SCAN", "program": "dft", "energy_above_hull_meV_per_atom": 88, "magnetic_order": "antiferromagnetic", "kind_of_order_is_decided_in_this_method": false}, "notes_on_the_results": {"notes": ["The remaining notes are on the crystal's structure and ground state.", "The crystal's relaxation began in space group Fm-3m with 4 atoms in the primitive cell, and didn't keep that symmetry.", "The magnetic order is undecided, since a start with parallel spins from this structure ends lower.", "Relaxed from the crystal's structure, a start with parallel spins ends as low or lower, so the magnetic order is in doubt."]}, "run_times": {"this_property": ["The learned potential PET-OMat, first guess at the structure, which DFT may not use (8 atoms): 8 s on 4 vCPUs (AMD EPYC).", "The learned potential PET-OMat, screening and relaxations of candidate slabs, 3 runs (at most 96 atoms): from 38 s (1 face) to 3.4 min (13 faces) on 16 vCPUs (AMD EPYC), summing to 4.8 min.", "r²SCAN relaxation in a fixed cell, 5 runs (spin-polarised, cell with vacuum): from 48 s (16 atoms, 100 k-points, 5 steps) to 18 min (64 atoms, 30 k-points, 6 steps) on 16 vCPUs (Intel Xeon), summing to 31 min.", "r²SCAN single point, 9 runs (spin-polarised): from 18 s (8 atoms, 2,025 k-points) to 11 min (64 atoms, 60 k-points, cell with vacuum) on 16 vCPUs (Intel Xeon), summing to 25 min.", "Together these used 16 vCPU-hours.", "These runs were for 5 cuts of its faces together."]}}